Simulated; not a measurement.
{"formula": "LaAl3O6", "space_group": "C2/c", "property": "electronic permittivity and Born charges", "method": {"name": "HSE06 perturbation theory, with the ions held, on the structure from r²SCAN", "program": "dft", "known_error": "In our tests of HSE06 on 19 crystals without moments, the electronic permittivity was typically 2% from the measured one, and at worst 35% too low."}, "notes": ["The indices and the reflectance, at normal incidence, hold well below the gap and above the vibrations, and the polarisability is by Clausius and Mossotti's relation. A single permittivity is a mean over directions, and the single index and the reflectance follow from the mean electronic permittivity. The principal indices are listed lowest first, and the birefringence is their spread.", "Tensors have x along a and y in the plane of a and b, and a Born tensor is that of the atom at its site's listed position, with a row for each direction of the field. An element's sites are numbered in the structure's order.", "The structure's stability wasn't tested in HSE06.", "The remaining notes are on the crystal's structure and ground state.", "The gap in r²SCAN is typically 20 to 30% too narrow, by our tests."], "values": {"electronic_permittivity": 2.97, "refractive_index": 1.72, "principal_refractive_indices": [1.693, 1.712, 1.761], "birefringence": 0.068, "reflectance_below_the_gap": 0.07, "electronic_polarisability_Å3_per_formula_unit": 12.3, "electronic_permittivity_tensor": [[2.94, 0, -0.11], [0, 2.93, 0], [-0.11, 0, 3.03]], "born_charges_e": [{"site": "La", "mean": 3.88, "tensor": [[3.79, 0, -0.54], [0, 3.82, 0], [-0.55, 0, 4.02]]}, {"site": "Al1", "mean": 2.55, "tensor": [[2.39, 0, -0.32], [0, 2.35, 0], [-0.17, 0, 2.9]]}, {"site": "Al2", "mean": 2.67, "tensor": [[2.75, 0.38, 0.05], [0.33, 2.47, -0.13], [-0.03, -0.17, 2.79]]}, {"site": "O1", "mean": -1.97, "tensor": [[-1.88, -0.53, 0.26], [-0.54, -1.91, -0.3], [0.27, -0.27, -2.13]]}, {"site": "O2", "mean": -1.99, "tensor": [[-2.16, 0.07, -0.01], [0.07, -1.76, 0.28], [-0.01, 0.29, -2.05]]}, {"site": "O3", "mean": -1.92, "tensor": [[-1.8, -0.08, 0.13], [-0.06, -1.89, -0.47], [0.13, -0.39, -2.07]]}]}, "structure": {"cell": {"a": 10.785, "b": 8.888, "c": 6.23, "beta": 119.04}, "sites": [["La", "4e", 0, 0.1851, 0.25], ["Al", "4e", 0, 0.8084, 0.25], ["Al", "8f", 0.2042, 0.4411, 0.1754], ["O", "8f", 0.103, 0.2841, 0.0214], ["O", "8f", 0.1097, 0.0804, 0.6807], ["O", "8f", 0.1725, 0.4291, 0.4356]], "relaxed_in": "r²SCAN", "starting_structure": "a calculated one from the Alexandria database"}, "ground_state": {"method": "r²SCAN", "program": "dft", "energy_above_hull_meV_per_atom": 103, "magnetic_order": "none"}, "run_times": {"this_property": ["HSE06 single point (20 atoms, 12 k-points): 11 s on 16 vCPUs (AMD EPYC).", "HSE06 DFPT permittivity and Born charges with their ground state (20 atoms, 12 k-points): 3.9 min on 16 vCPUs (AMD EPYC).", "Together these used 66 vCPU-minutes."]}}